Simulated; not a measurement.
{"property": "capture of carriers at a defect's level", "host": "4H-SiC", "formula": "SiC", "space_group": "P6_3mc", "defect": "Mg on a site of Si next to vanadium (V, which isn't a vacancy) on a site of Si", "symbol": "Mg_Si–V_Si", "level": "(-1/-2)", "lies_on": "the quasi-cubic site of Si and the quasi-cubic site of Si", "series": ["Capture at the levels of Mg_Si–V_Si in 4H-SiC", "Capture at the (-1/-2) level of Mg_Si in 4H-SiC, alone and with a neighbouring defect", "Capture at the (-1/-2) level of V_Si in 4H-SiC, alone and with a neighbouring defect"], "method": "Every value is calculated by DFT, and not measured, in our plane-wave PAW DFT code. Each is under its method's name: the screened hybrid HSE06; DD-r²SCAN, which is r²SCAN with a share of 1/ε∞ = 0.151 of unscreened exact exchange; the middle-range hybrid HISS; or plain r²SCAN, whose gap is too narrow. The cell has 160 sites, on r²SCAN's lattice, with a shifted 2×2×2 k-mesh and smooth cutoffs centred on 390 eV (HSE06, DD-r²SCAN, HISS and r²SCAN). Each charge's start came from a search of many sites, shapes and spins in r²SCAN and HSE06, on an earlier build. HSE06 relaxed those starts. To find two states that a downhill path joins, one charge's structure is then given the other charge and relaxed. Each method relaxed both states at those spins, and followed each along the line through the minima, with closed shells kept unpolarised. Lower electronic states were searched for at both minima's structures, and not at the other points. The points take a looser SCF tolerance than the default, which moved a test's energy by under 0.2 meV. Where the carrier leaves its orbital on the defect, the difference of the two curves is extended as a straight line. Levels have Kumagai and Oba's correction (Phys. Rev. B 89, 195205), and count from that method's own band edges. The ions beyond the cell are added, as a second vibration that a point charge displaces, to the relaxation energies, Huang–Rhys factors, light, barriers and cross-sections. Cross-sections follow Alkauskas, Yan and Van de Walle (Phys. Rev. B 90, 075202), on each method's anharmonic curves. All take HSE06's electron–phonon coupling with the bands within 26 meV of the edge, uncorrected for the cell's charge, and a point charge's Sommerfeld factor at HSE06's harmonic mean mass. That analysis is by our own code. There is no spin–orbit coupling, dispersion term, vibrational entropy or narrowing of the gap by vibrations.", "lab_check": {"result": "This kind missed most of the marks that were set before it was compared with measurements. Only its levels passed. The figures are HSE06's, mostly for Si, Ge and GaN, and no gate oxide or silicon nitride was checked.", "levels": "Passed in HSE06 and DD-r²SCAN, and missed in the other two. 55 of 57 were found, and missed by 0.13 eV on average (10% of the gap), and by up to 0.67. DD-r²SCAN's missed by 0.13, HISS's by 0.18 and r²SCAN's by 0.28. Differences within a host missed by 0.14 eV, which is 90% of their mean size, though those over 0.2 eV had the right sign in 93% of pairs. The only three in oxides (Ga₂O₃ and ZnO) were all about 0.4 eV too shallow (34 to 71% of their depth). HSE06's gaps of GaN and AlN are 8% too narrow, and the other hybrids' 5 to 16% too wide. Oxides' gaps may be further off.", "relaxation_energies": "Missed. 20 were too large by 0.17 eV on average (53% of the measured mean), as an offset and not a factor, and the other hybrids' were larger still. In GaN about 0.07 eV of that comes from how the measured ones are defined. Changes within a host were good to 28%, and those over 0.1 eV had the right sign in 96% of pairs. Ten phonon energies were 37% too low, largely as they leave out the ions beyond the cell.", "light": "Missed. All 16 energies were too low, by 0.45 eV on average (17%; DD-r²SCAN's missed by 12% and HISS's by 11%) and by up to 1.3 in ZnO, though changes over 0.2 eV within a host all had the right sign. Ten widths in GaN were within 11% on average, but their order was unreliable.", "cross_sections": "Missed badly. 30 of 44 got a value. The 16 that release under three times their relaxation energy were off by a median factor of 10, and by up to 10⁵. The other 14 were off by a median factor of about 6,000, and by up to 10¹⁰ or more, nearly all too low, as were all 7 at attractive centres.", "barriers": "Missed. The cross-sections' own had a value for only 11, which missed by 0.02 eV on average, or as much as their size. Of the 16 classical barriers on the curves, 8 were under 0.1 eV, and the rest were 0.12 to 2.3 eV. So a high barrier or a small cross-section here doesn't show that the real capture is slow."}, "known_error": "A random sample, of 69 levels of 25 defects, was repeated in HSE06 in a cell about twice as large, at one k-point. In gaps over 2 eV the levels moved by 0.3% of the gap on average, the relaxation energies by 1.5% of their mean and the barriers by 5% of theirs. In narrower gaps those were 1.3%, 7% and 27%, the last mostly in a few cases. Cross-sections typically moved under twofold, but at worst by over 10⁵ (in Ge). By the later, fuller set of those repeats, about one in nine distances between the minima, and one in seven Huang–Rhys factors, moved by 10% or more. Searching 26 crossings in all coordinates changed their barriers by about 20% of their mean, and lowered 5 by over 0.1 eV. In a small cell, VASP's HSE06 repeated 172 sums of the two relaxation energies to 0.3% of their mean in the wider gaps, and to 0.5% in the narrower. In one more it ended in another electronic state, and was 55% higher. A barrier that rests on an extended curve is rough. Searching 61 defects again, with three times the random moves, found a lower state at 7 of their 183 stable charges (4%).", "definitions": "Q is the mass-weighted distance along the straight line from the higher charge's minimum (x = 0) to the lower's (x = 1). A charge's relaxation energy is its energy at the other's structure above its own minimum. Its phonon energy is from the cell's curvature along Q about that minimum, and its Huang–Rhys factor counts the phonons in its relaxation. A barrier on the curves is the least classical energy at which the two states meet, with the carrier at its band's edge. Tunnelling or a crossing off the line can make a real activation energy far lower, and a repulsive centre's field adds to it. Marcus's is (released − λ)²/4λ, for the mean relaxation energy λ, where the two are within twofold. A capture is inverted if it releases more than the final charge's relaxation energy. Light's energies are vertical ones, between the level and that band's edge. They're given where they lie in the gap and both charges keep the carrier on the defect, and don't show that it glows. A width is at half height, for a Gaussian. It takes one vibration along the line for all those in the cell, and so is narrower than they would give wherever soft and stiff ones both take part. A cross-section is for direct capture by many phonons alone, into one final structure, and is the coefficient over √(3kT/m), with the density-of-states mass. It leaves out capture through excited or hydrogen-like states, other vibrations, Auger capture and light, so a real one can be far larger. The carrier is taken to be in its band, though many oxides trap holes by themselves. A host's atom between the sites, with an empty site beside it, has sometimes just swung aside by about 1 Å, with its bonds whole. A small v is a vacancy.", "band_gap_eV": {"HSE06": 3.14, "DD-r²SCAN": 3.5, "HISS": 3.68, "r²SCAN": 2.61}, "level_above_valence_band_eV": {"HSE06": 2.01, "DD-r²SCAN": 2.14, "HISS": 2.0, "r²SCAN": 1.89}, "distance_between_the_minima_u½Å": {"HSE06": 0.62, "DD-r²SCAN": 0.63, "HISS": 0.65, "r²SCAN": 0.6}, "longest_move_of_an_atom_Å": {"HSE06": 0.07, "DD-r²SCAN": 0.07, "HISS": 0.08, "r²SCAN": 0.06}, "part_of_each_relaxation_energy_from_ions_beyond_the_cell_eV": 0.09, "states": [{"charge": -1, "net_spin_μB": 0, "structure_in_HSE06": "One Mg lies on a 4-fold site of Si, with 4 C at 2.07 to 2.15 Å. One V lies on a 4-fold site of Si, with 4 C at 1.80 to 1.94 Å. Those two atoms are 3.08 Å apart.", "relaxation_energy_eV": {"HSE06": 0.36, "DD-r²SCAN": 0.36, "HISS": 0.4, "r²SCAN": 0.32}, "phonon_energy_meV": {"HSE06": 77, "DD-r²SCAN": 77, "HISS": 80, "r²SCAN": 74}, "Huang_Rhys_factor": {"HSE06": 4.2, "DD-r²SCAN": 4.3, "HISS": 4.6, "r²SCAN": 3.8}}, {"charge": -2, "net_spin_μB": 1, "structure_in_HSE06": "One Mg lies on a 4-fold site of Si, with 4 C at 2.08 to 2.11 Å. One V lies on a 4-fold site of Si, with 4 C at 1.85 to 2.01 Å. Those two atoms are 3.04 Å apart.", "relaxation_energy_eV": {"HSE06": 0.36, "DD-r²SCAN": 0.36, "HISS": 0.41, "r²SCAN": 0.32}, "phonon_energy_meV": {"HSE06": 76, "DD-r²SCAN": 76, "HISS": 79, "r²SCAN": 73}, "Huang_Rhys_factor": {"HSE06": 4.3, "DD-r²SCAN": 4.4, "HISS": 4.8, "r²SCAN": 3.9}}], "electron_capture": {"reaction": "Mg_Si–V_Si(-1) + e⁻ → Mg_Si–V_Si(-2)", "centre": "repulsive", "energy_released_eV": {"HSE06": 1.13, "DD-r²SCAN": 1.36, "HISS": 1.68, "r²SCAN": 0.71}, "Marcus's_barrier_eV": {"HSE06": 0.41, "DD-r²SCAN": 0.68, "HISS": 1.02, "r²SCAN": 0.12}, "emitted_light_eV": {"HSE06": 0.77, "DD-r²SCAN": 0.99, "HISS": 1.28, "r²SCAN": 0.4}, "its_width_at_0_K_eV": {"HSE06": 0.42, "DD-r²SCAN": 0.42, "HISS": 0.45}, "absorbed_light_that_frees_the_carrier_eV": {"HSE06": 1.49, "DD-r²SCAN": 1.72, "HISS": 2.08, "r²SCAN": 1.03}, "doubts_on_the_cross_section": "In HSE06 the capture releases over three times its relaxation energy, where one vibration gives far too little, and other routes usually take over. With the coupling at Mg_Si–V_Si(-1) instead, HSE06 gives 5.9e-21 cm².", "direct_multiphonon_cross_section_at_300_K_cm²": {"HSE06": 1.1e-19, "DD-r²SCAN": 6.3e-21, "HISS": 2.8e-22, "r²SCAN": 3e-18}, "its_range_among_the_hybrids_in_decades": 2.6, "in_HSE06": {"coupling_eV_per_u½Å": 0.039, "coupling_taken_at": "Mg_Si–V_Si(-2)", "Sommerfeld_factor_at_300_K": 0.014, "coefficient_at_300_K_cm³_per_s": 2.2e-12, "cross_section_cm²": {"150 K": 2.6e-20, "450 K": 2.8e-19}, "its_activation_energy_near_300_K_eV": 0.06}}, "hole_capture": {"reaction": "Mg_Si–V_Si(-2) + h⁺ → Mg_Si–V_Si(-1)", "centre": "attractive", "energy_released_eV": {"HSE06": 2.01, "DD-r²SCAN": 2.14, "HISS": 2.0, "r²SCAN": 1.89}, "barrier_on_the_curves_eV": {"DD-r²SCAN": "over 2.5"}, "Marcus's_barrier_eV": {"HSE06": 1.9, "DD-r²SCAN": 2.19, "HISS": 1.57, "r²SCAN": 1.94}, "emitted_light_eV": {"HSE06": 1.65, "DD-r²SCAN": 1.78, "HISS": 1.6, "r²SCAN": 1.57}, "its_width_at_0_K_eV": {"HSE06": 0.41, "DD-r²SCAN": 0.41, "HISS": 0.44, "r²SCAN": 0.39}, "absorbed_light_that_frees_the_carrier_eV": {"HSE06": 2.37, "DD-r²SCAN": 2.51, "HISS": 2.4, "r²SCAN": 2.21}, "doubts_on_the_cross_section": "In HSE06 the capture releases over three times its relaxation energy, where one vibration gives far too little, and other routes usually take over. With the coupling at Mg_Si–V_Si(-2) instead, HSE06 gives 1.3e-22 cm². An attractive centre often captures much faster through its hydrogen-like states.", "direct_multiphonon_cross_section_at_300_K_cm²": {"HSE06": 2.8e-24, "DD-r²SCAN": "under 1e-24", "HISS": 2.4e-23, "r²SCAN": 3.8e-24}, "in_HSE06": {"coupling_eV_per_u½Å": 0.0036, "coupling_taken_at": "Mg_Si–V_Si(-1)", "Sommerfeld_factor_at_300_K": 27.0, "coefficient_at_300_K_cm³_per_s": 2.5e-17, "cross_section_cm²": {"150 K": 3.4e-24, "450 K": 5.3e-24}, "its_activation_energy_near_300_K_eV": 0.02}}, "agreement_between_methods": {"the_level_lies": {"in the gap's upper half": "HSE06, DD-r²SCAN, HISS and r²SCAN"}, "the_lower_barrier_on_the_curves_is": {"the electron's": "HSE06, DD-r²SCAN, HISS and r²SCAN"}, "the_electron's_capture_is": {"inverted": "HSE06, DD-r²SCAN, HISS and r²SCAN"}, "the_hole's_capture_is": {"inverted": "HSE06, DD-r²SCAN, HISS and r²SCAN"}, "range_of_λ_among_the_hybrids_as_percent_of_its_mean": 11}, "atoms_in_HSE06": {"orbital_that_takes_the_carrier": "By Löwdin's projections at x = 0.5 and one k-point, which can make like atoms differ, it has 82% on V1 (mostly d), and 1% on the half of the atoms that is furthest from the defect.", "bonds_and_near_distances_that_change_most_Å_from_-1_to_-2": ["C3–V1 1.941 → 2.005", "C4–V1 1.943 → 2.000", "C2–V1 1.938 → 1.985", "C1–V1 1.802 → 1.847", "Si1–C1 1.861 → 1.821", "C1–Si2 1.854 → 1.815"], "columns": "atom | place at x = 0, in Å from the defect's middle | move to x = 1, in Å | moments at x = 0 and 1, in μB | Bader charges likewise", "nearest_atoms": ["Mg1 | 0.76 1.34 0.01 | 0.00 -0.02 0.00 | 0.00 0.00 | 1.64 1.63", "V1 | -0.76 -1.34 -0.01 | 0.01 0.03 -0.02 | 0.00 0.96 | 1.71 1.64", "C2 | -2.35 -0.42 -0.64 | -0.05 0.02 0.00 | 0.00 0.00 | -2.51 -2.63", "C3 | -0.75 -1.34 1.93 | -0.02 0.01 0.04 | 0.00 0.00 | -2.50 -2.63", "C4 | -0.76 -3.18 -0.62 | 0.01 -0.03 -0.02 | 0.00 0.01 | -2.50 -2.62", "C5 | -0.93 2.31 -0.68 | 0.00 -0.01 0.00 | 0.00 0.00 | -2.90 -2.90", "C6 | 2.48 2.29 -0.67 | 0.00 0.00 0.00 | 0.00 0.00 | -2.88 -2.89", "C7 | 0.78 1.32 2.09 | 0.00 0.00 0.00 | 0.00 0.00 | -2.89 -2.90", "Si1 | 0.77 -0.47 -2.54 | 0.02 0.00 0.01 | 0.00 0.00 | 2.86 2.86", "Si2 | 2.34 -1.38 0.03 | 0.00 0.01 -0.01 | 0.00 0.00 | 2.87 2.87"]}, "curves_in_HSE06": {"columns": "x | Q in u½Å | the cell's energy in eV above its own minimum, of Mg_Si–V_Si(-1) | of Mg_Si–V_Si(-2). Brackets mark a point that the curve leaves out, as one charge's electrons are changing their state there or before it, and a dash one that wasn't obtained.", "points": ["-1.45 | -0.90 | 0.608 | 1.667", "-0.71 | -0.44 | 0.144 | 0.808", "0.00 | 0.00 | 0.000 | 0.272", "0.25 | 0.16 | 0.017 | 0.153", "0.50 | 0.31 | 0.068 | 0.068", "0.75 | 0.47 | 0.153 | 0.017", "1.00 | 0.62 | 0.270 | 0.000", "1.72 | 1.07 | 0.782 | 0.138", "2.50 | 1.56 | 1.624 | 0.595", "3.32 | 2.07 | 2.786 | 1.394", "4.18 | 2.61 | 4.326 | 2.593"]}, "host_crystal": {"primitive_cell_Å": ["3.0779 0.0000 0.0000", "-1.5390 2.6655 0.0000", "0.0000 0.0000 10.0772"], "supercell_matrix": [[0, 4, 0], [2, -1, -1], [-5, -2, 0]], "nearest_image_Å": 12.3, "means_over_directions_in_r²SCAN": {"optical_permittivity": 6.64, "static_permittivity": 10.0, "mean_longitudinal_optical_phonon_meV": 121}, "masses_of_one_band_and_valley_in_HSE06": {"electron": {"density_of_states": 0.35, "harmonic_mean": 0.34}, "hole": {"density_of_states": 1.6, "harmonic_mean": 0.68}}}, "run_times": ["HSE06 relaxation and search for lower electronic states in our DFT code, 3 runs (160 atoms): 22 to 29 s each on one H100.", "HSE06 in our DFT code: both charges' relaxations, the points of both curves, and the searches for lower electronic states (160 atoms): 214 s on one H100.", "HSE06 relaxation of the perfect supercell, and band edges in the primitive cell, in our DFT code (160 atoms): 12 s on one H200.", "HSE06 electron–phonon couplings with the band edges in our DFT code (160 atoms): 120 s on one H100.", "DD-r²SCAN in our DFT code: both charges' relaxations, the points of both curves, and the searches for lower electronic states (160 atoms): 224 s on one H100.", "DD-r²SCAN relaxation of the perfect supercell, and band edges in the primitive cell, in our DFT code (160 atoms): 15 s on one H100.", "HISS in our DFT code: both charges' relaxations, the points of both curves, and the searches for lower electronic states (160 atoms): 271 s on one H100.", "HISS relaxation of the perfect supercell, and band edges in the primitive cell, in our DFT code (160 atoms): 33 s on one H200.", "r²SCAN in our DFT code: both charges' relaxations, the points of both curves, and the searches for lower electronic states (160 atoms): 1,056 s on 32 vCPUs (AMD EPYC 9755).", "r²SCAN relaxation of the perfect supercell, and band edges in the primitive cell, in our DFT code (160 atoms): 17 s on 32 vCPUs (AMD EPYC)."]}